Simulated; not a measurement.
{"formula": "CaAu2F8", "space_group": "I422", "property": "second-order optical susceptibility", "method": {"name": "the symmetry of the structure as r²SCAN relaxed it, within 0.03 Å", "program": "dft", "known_error": "It is exact for that structure, but the relaxation can lose a weak distortion, and can't find one that the starting structure's symmetry forbids."}, "notes": ["It is zero at low frequency, since the point group allows only d₁₄ = −d₂₅, which Kleinman's symmetry forbids there. At higher frequencies d₁₄ needn't be zero.", "The values leave out spin–orbit coupling.", "The remaining notes are on the crystal's structure and ground state.", "In our tests on compounds of Rh, Ir, Pd, Pt or Au with oxygen or a halogen, the gap in r²SCAN was typically 30 to 50% narrower than HSE06's, which may itself be too wide."], "caution": "The crystal's structure or ground state is in some doubt; see the notes after the results.", "values": {"powder_d_pm_per_V": 0.0, "largest_d_with_pump_and_harmonic_polarised_alike_pm_per_V": 0.0}, "structure": {"cell": {"a": 5.62, "c": 10.505}, "sites": [["Ca", "2a", 0, 0, 0], ["Au", "4d", 0, 0.5, 0.25], ["F", "16k", 0.1642, 0.3173, 0.8793]], "relaxed_in": "r²SCAN", "starting_structure": "a calculated one, made by putting other elements into a structure from the Materials Project or the Crystallography Open Database and relaxing it with the learned potential PET-OMat"}, "ground_state": {"method": "r²SCAN", "program": "dft", "energy_above_hull_meV_per_atom": 15, "magnetic_order": "none"}, "notes_on_the_results": {"notes": ["The remaining notes are on the crystal's structure and ground state.", "The crystal lies 15 meV per atom above another structure of this formula, one built by analogy with a form of CdAu₂F₈, in space group P4/mcc."]}}